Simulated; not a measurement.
{"formula": "HfO2", "space_group": "P4_2/nmc", "property": "point defect", "of": {"defect": "interstitial N"}, "method": {"name": "HSE06 supercell at one k-point, with the atoms relaxed from where r²SCAN left them after a search in PBEsol, and corrected for its size", "program": "VASP 6.6.1, with our DFT code for the band gap and the permittivities, and pydefect 0.10.1 for the correction", "known_error": "This sort of defect wasn't checked systematically, but donors' levels deeper than 0.1 eV were 0.3 eV from measured ones on average, and anion vacancies' 0.5 eV; those tests had no relaxation in the hybrid. This method failed a later check on impurities of many sorts, though it would have passed without the cases in Ge. It missed 11 of 52 measured levels, and we allowed at most a fifth. With each missed one put at a band edge, it was off by 17% of the gap on average, and a guess of mid-gap by 24%. That leaves out 54 more, which it hadn't settled or hadn't been run for. Of the 33 in hosts other than Ge it missed 2, and was off by 9%, against that guess's 24%."}, "notes": ["Charges from +5 to −3 were calculated, in a supercell of 60 atoms whose images lie 9.5 Å apart. There, at one mean-value k-point, away from Γ, VASP relaxed 29 defect structures with PBEsol, and then, with r²SCAN, the best at each charge that the defect held. A relaxation stops, often at its first step in the second functional, once it is predicted to gain under 4 meV more in the first or 8 meV in the second, and that gain is counted. One that runs out of steps may have up to 50 meV left. The size correction (after Kumagai and Oba) uses a static permittivity of 17 to 174 by axis.", "Each charge's spin was chosen at a k-point that splits degenerate levels, and in PBEsol unless another came close there, so a higher one may be the true one. Only its likeliest places were calculated, so a lower one may have been missed. Only the nearest neighbours are listed, so longer bonds may be left out.", "The remaining notes are on the crystal's structure and ground state.", "The gap in r²SCAN is typically 20 to 30% too narrow, by our tests."], "caution": "Some of these results are doubtful; see the notes after them.", "structure": {"origin_choice": 2, "cell": {"a": 3.577, "c": 5.203}, "sites": [["Hf", "2a", 0.75, 0.25, 0.75], ["O", "4d", 0.25, 0.25, 0.0539]], "relaxed_in": "r²SCAN", "starting_structure": "a calculated one from the Materials Project"}, "values": {"stable_charges": null, "transition_levels": null}, "ground_state": {"method": "r²SCAN", "program": "our DFT code", "energy_above_hull_meV_per_atom": 48, "magnetic_order": "none"}, "notes_on_the_results": {"notes": ["The defect's levels aren't settled, since at a charge of −3 the whole cell rearranged. Started from the same rearrangement, the perfect supercell gains nothing that matters in PBEsol, so the rearrangement is the defect's own, and reaches too far for this cell. The study goes on without counting those runs of the defect, so none of the numbers below is settled. That leaves no calculated state at a charge of −3, though one there may be stable. It may lie far lower, so any formation energy below may be far too high, and any charge beyond those that were calculated is a guess.", "VASP then relaxed the perfect cell and nine of the defect's structures in HSE06, on the same lattice. The perfect cell's atoms hardly moved. The valence-band top is the perfect cell's highest level, moved by r²SCAN's step from its k-point to the true top, and the gap of 6.4 eV is HSE06's by our DFT code. These values leave out spin–orbit coupling, which hardly changes the ground state's gap.", "As the Fermi level rises through the gap, the defect's charge goes from +5 to +3, then +1, then 0, then −1, then −2. (+5/+3) lies 1.86 eV above the valence-band top and 4.51 eV below the conduction-band bottom. It takes more than one electron at once (negative U), and there the charge +4 lies 0.56 eV higher. (+3/+1) lies 2.17 eV above the valence-band top and 4.20 eV below the conduction-band bottom. It takes more than one electron at once (negative U), and there the charge +2 lies 0.20 eV higher. (+1/0) lies 2.44 eV above the valence-band top and 3.93 eV below the conduction-band bottom. (0/−1) lies 2.55 eV above the valence-band top and 3.82 eV below the conduction-band bottom. (−1/−2) lies 4.18 eV above the valence-band top and 2.19 eV below the conduction-band bottom.", "Counting from the valence-band top, the study from r²SCAN's energies, in the same gap, has (+5/+3) at 1.70 eV; (+3/+1) at 1.98 eV; (+1/0) at 2.25 eV; (0/−1) at 2.49 eV; (−1/−2) at 3.98 eV.", "At a charge of −2, with one unpaired electron and 83% of the atoms' spin on one N and one O, it has 3 O at 2.07 to 2.45 Å and 3 Hf at 2.09 Å, and one O atom has moved 1.1 Å away from it. At a charge of −1, it has 1 O at 1.47 Å, and one O atom has moved 0.9 Å away from it. At a charge of 0, with one unpaired electron and 77% of the atoms' spin on one N and one O, it has 1 O at 1.34 Å, and one O atom has moved 0.9 Å away from it. At a charge of +1, it has 2 O at 1.41 to 1.50 Å, and one O atom has moved 0.8 Å off its site. At a charge of +3, it has 3 O at 1.37 to 1.41 Å, and one O atom has moved 0.9 Å towards it.", "The defect's own relaxation in HSE06 gained 0.04 eV at +5, 0.05 eV at +4, 0.04 eV at +3, 0.04 eV at +2, 0.02 eV at +1, 0.02 eV at 0, 0.01 eV at −1 and 0.01 eV at −2.", "At a charge of 0 the defect can capture an electron from the conduction-band bottom, which frees 3.82 eV. Its luminescence isn't settled, since its levels aren't, so these numbers are only for information. The atoms then move, by 8.3 amu^½ Å in mass-weighted distance, and give 1.46 eV to phonons, so the emission peaks at 2.36 eV. Of that relaxation, 0.42 eV is the correction for the cell's size, mostly for the ions' polarisation beyond it. The motion and its forces are only those within the cell. By the forces that set off that motion, the phonons' mean energy is 75 meV, and so the Huang–Rhys factor is 19. That makes the band 0.78 eV wide at half its height in the cold, and 0.83 eV at 300 K. The two states' parabolas cross 0.95 eV up, which is the classical barrier to capture without light. Any error in HSE06's gap passes into these energies.", "At a charge of −3 at least one starting structure didn't settle, or rearranged the whole cell, and is left out. At a charge of +5 the correction for the cell's size is 1.2 eV. It takes the charge as a point, and hasn't been tested here at so high a charge, so what rests on that state is less sure than usual.", "These further numbers aren't settled. A state at a charge of −3 isn't counted, since the whole cell rearranged before the hybrid's own relaxation. If it is counted, then by HSE06's own states, at +5, +4, +3, +2, +1, 0, −1, −2 and −3, (−1/−3) lies 3.16 eV below the conduction-band bottom.", "No functional gave this defect settled charges or levels, so there are none to compare.", "The remaining notes are on the crystal's structure and ground state.", "The crystal lies 48 meV per atom above another structure of this formula, a measured one (COD 1528988) in space group P2_1/c."]}, "run_times": {"this_property": ["Our DFT code, r²SCAN single point (6 atoms, 150 k-points): 5 s on 4 vCPUs (AMD EPYC).", "Our DFT code, HSE06 single point with band energies (6 atoms, 72 k-points, bands at 3 k-points): 16 s on 16 vCPUs (AMD EPYC).", "Our DFT code, r²SCAN single point with band energies (6 atoms, 256 k-points, bands at 4 k-points): 7 s on 4 vCPUs (AMD EPYC).", "Our DFT code, r²SCAN DFPT Γ-point phonons, permittivity and Born charges with their ground state (6 atoms, 150 k-points, further k-points of its own for the field's response): 28 s on 4 vCPUs (AMD EPYC).", "pydefect, finite-size charge corrections, 46 runs: 2 to 4 s each on 4 vCPUs, summing to 2.0 min.", "Its runs, timed or not, include those on the perfect crystal, and the semilocal search for the defect's structures."]}}